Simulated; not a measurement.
{"formula": "CrReO4", "space_group": "C2/m", "property": "phonon spectrum", "method": {"name": "harmonic phonons by finite displacements in r²SCAN+U", "program": "The DFT code for the forces and phonopy 4.13 for the interpolation, with our own scripts for the force constants and sums", "known_error": "In our tests on crystals that r²SCAN makes magnetic metals, the highest optical frequency at Γ, without any longitudinal shift, was typically 4% from the measured one and at worst 19% (12 crystals), but it gave a stable ferromagnet (hcp Co) a large imaginary mode in two programs."}, "notes": ["The force constants are from frozen waves at 8 distinct wavevectors, on a superlattice that is at least 9 Å across.", "Its magnetic state has less symmetry than its space group, as has any distortion that comes with it, which can split modes, and where it makes two kinds of one named point, the softer is listed.", "The electrons are smeared by 0.15 eV, which weakens any anomaly that comes from the Fermi surface.", "The sums over the modes are given whether or not the crystal survives to each temperature, and leave out anharmonicity, thermal expansion, the electrons' part and the spins' part.", "The k-points can move a metal's low modes far: in our tests a denser mesh raised one by half in one metal, and made a large imaginary one real in another.", "An instability that the Fermi surface causes between the calculated wavevectors could be missed, as could a weak one to a uniform strain.", "The Debye temperature is that of a Debye spectrum with the same mean frequency, and can lie far from the usual one, which rests on the sound waves.", "Wavevectors q are in the reciprocal axes of the conventional cell.", "The values leave out spin–orbit coupling.", "The remaining notes are on the crystal's structure and ground state.", "A non-collinear magnetic order, of which none was calculated, may be lower.", "The magnetic orders were compared without spin–orbit coupling, which is strong on Re, and can change which is lowest.", "r²SCAN+U can choose the wrong magnetic order, or give one to a crystal that really has none."], "caution": "Some of these results are doubtful; see the notes after them.", "values": {"has_imaginary_modes": false, "highest_frequency_cm-1": 830, "optical_frequencies_at_gamma_cm-1": [128, 166, 185, 193, 207, 265, 294, 311, 313, 318, 325, 349, 366, 378, 394, 422, 442, 448, 459, 501, 524, 525, 538, 549, 568, 592, 616, 634, 644, 708, 742, 788, 826], "frequencies_at_zone_boundary_cm-1": {"q = (1, 0, 1/2)": [96, 100, 101, 165, 186, 201, 204, 259, 266, 288, 302, 306, 312, 316, 318, 348, 377, 415, 420, 436, 442, 450, 502, 518, 527, 536, 548, 568, 595, 609, 644, 646, 708, 743, 792, 814], "q = (0, 0, 1/2)": [101, 143, 164, 173, 186, 199, 212, 220, 226, 252, 277, 300, 308, 334, 344, 356, 357, 402, 409, 429, 441, 456, 497, 527, 534, 538, 545, 557, 559, 635, 646, 694, 713, 726, 805, 827], "q = (1, 0, 0)": [102, 147, 167, 169, 182, 191, 204, 253, 269, 272, 294, 312, 319, 338, 340, 357, 365, 404, 409, 420, 438, 457, 490, 518, 532, 540, 549, 563, 567, 633, 648, 684, 701, 717, 811, 830], "q = (1/2, 1/2, 0)": [116, 127, 131, 146, 176, 191, 213, 248, 278, 289, 290, 306, 326, 329, 336, 341, 360, 367, 417, 417, 462, 469, 492, 508, 524, 560, 563, 564, 601, 627, 643, 667, 704, 715, 797, 814], "q = (1/2, 1/2, 1/2)": [137, 145, 151, 153, 170, 181, 225, 246, 265, 270, 304, 307, 317, 323, 339, 340, 362, 380, 398, 400, 462, 484, 499, 510, 525, 541, 558, 569, 591, 618, 654, 656, 723, 732, 792, 808]}, "dispersion_cm-1": {"(ζ, 0, 0)": {"ζ = 0": [0, 0, 0, 128, 166, 185, 193, 207, 265, 294, 311, 313, 318, 325, 349, 366, 378, 394, 422, 442, 448, 459, 501, 524, 525, 538, 549, 568, 592, 616, 634, 644, 708, 742, 788, 826], "ζ = 1/2*": [62, 94, 110, 167, 169, 190, 195, 224, 268, 287, 302, 312, 320, 341, 354, 357, 367, 394, 417, 432, 445, 456, 495, 516, 534, 541, 548, 561, 585, 629, 643, 648, 709, 732, 799, 829], "ζ = 1": [102, 147, 167, 169, 182, 191, 204, 253, 269, 272, 294, 312, 319, 338, 340, 357, 365, 404, 409, 420, 438, 457, 490, 518, 532, 540, 549, 563, 567, 633, 648, 684, 701, 717, 811, 830]}, "(0, ζ, 0)": {"ζ = 0": [0, 0, 0, 128, 166, 185, 193, 207, 265, 294, 311, 313, 318, 325, 349, 366, 378, 394, 422, 442, 448, 459, 501, 524, 525, 538, 549, 568, 592, 616, 634, 644, 708, 742, 788, 826], "ζ = 1/2*": [108, 125, 151, 155, 165, 185, 212, 249, 277, 284, 297, 310, 322, 329, 331, 345, 363, 375, 403, 422, 463, 468, 491, 516, 525, 552, 561, 578, 588, 627, 639, 682, 690, 720, 796, 813], "ζ = 1": [102, 147, 167, 169, 182, 191, 204, 253, 269, 272, 294, 312, 319, 338, 340, 357, 365, 404, 409, 420, 438, 457, 490, 518, 532, 540, 549, 563, 567, 633, 648, 684, 701, 717, 811, 830]}, "(0, 0, ζ)": {"ζ = 0": [0, 0, 0, 128, 166, 185, 193, 207, 265, 294, 311, 313, 318, 325, 349, 366, 378, 394, 422, 442, 448, 459, 501, 524, 525, 538, 549, 568, 592, 616, 634, 644, 708, 742, 788, 826], "ζ = 1/4*": [67, 93, 115, 167, 170, 190, 199, 218, 246, 259, 292, 306, 322, 342, 350, 359, 366, 396, 413, 436, 445, 458, 500, 523, 528, 541, 547, 562, 577, 627, 641, 658, 716, 733, 796, 829], "ζ = 1/2": [101, 143, 164, 173, 186, 199, 212, 220, 226, 252, 277, 300, 308, 334, 344, 356, 357, 402, 409, 429, 441, 456, 497, 527, 534, 538, 545, 557, 559, 635, 646, 694, 713, 726, 805, 827]}}, "density_of_states": {"bin_width_cm-1": 50, "percent_of_modes": [0, 2, 6, 8, 6, 8, 12, 8, 6, 6, 10, 7, 6, 3, 5, 2, 4]}, "mean_frequency_cm-1": 419, "mean_frequency_by_element_cm-1": {"Cr": 325, "Re": 199, "O": 498}, "debye_temperature_of_the_mean_frequency_K": 804, "widest_gap_cm-1": 43, "branch_groups": [{"branches": 34, "range_cm-1": [0, 743], "kinetic_energy_percent": {"O": 65, "Cr": 18, "Re": 17}}, {"branches": 2, "range_cm-1": [786, 830], "kinetic_energy_percent": {"O": 97}}], "zero_point_energy_meV_per_atom": 77.9, "vibrational_free_energy_meV_per_atom": {"50 K": 78, "100 K": 77, "200 K": 71, "298 K": 59, "600 K": -12, "1000 K": -161}, "vibrational_entropy_J_per_K_mol_atoms": {"50 K": 0.5, "100 K": 2.7, "200 K": 8.9, "298 K": 15.0, "600 K": 29.4, "1000 K": 41.4}, "isochoric_heat_capacity_J_per_K_mol_atoms": {"50 K": 1.4, "100 K": 5.4, "200 K": 13.0, "298 K": 17.7, "600 K": 22.6, "1000 K": 24.1}, "isochoric_specific_heat_at_298_K_J_per_g_K": 0.351, "mean_on_site_force_constant_N_per_m": {"Cr": 362, "Re": 591, "O": 262}, "rms_displacement_along_one_axis_at_298_K_Å": null, "rms_displacement_along_one_axis_at_0_K_Å": null, "rms_displacement_by_axis_at_298_K_Å": null}, "structure": {"cell": {"a": 9.274, "b": 5.685, "c": 4.685, "beta": 92.22}, "sites": [["Cr", "4i", 0.2378, 0, 0.5077], ["Re", "4g", 0, 0.2772, 0], ["O", "4i", 0.094, 0, 0.8123], ["O", "4i", 0.3828, 0, 0.2138], ["O", "8j", 0.145, 0.2609, 0.2987]], "relaxed_in": "r²SCAN+U (U = 1 eV on Cr)", "starting_structure": "a measured one from the Crystallography Open Database"}, "ground_state": {"method": "r²SCAN+U", "program": "dft", "energy_above_hull_meV_per_atom": 0, "magnetic_order": "antiferromagnetic"}, "notes_on_the_results": {"notes": ["No mode is imaginary at the wavevectors that were calculated. Between them the interpolation dips to 13i cm⁻¹ in a few modes, which is probably its own error.", "The zone's boundary is listed only where a wave doubles the cell. The softest mode there has 77% of its kinetic energy on Re and 13% on Cr. Re moves furthest.", "The displacements are unsettled and may be far off, and the sums at 50 to 200 K are less sure than the rest, since they rest on the longest waves, which the interpolation makes too soft.", "It's calculated as a metal, without LO–TO splitting, so if the real crystal has a gap, the top of each band of modes may be too low.", "The forces are those of its calculated antiferromagnetic order at 0 K.", "The dispersion's lines are in the reciprocal axes of the conventional cell, and run from Γ up to the wave that doubles the primitive cell. A point with * is interpolated, which is least sure for the lowest branches, and can make a real mode imaginary. On a superlattice under 10 Å across, a low mode with * can be off by half or more, as one was in our test of HfVGe. The moments make some equivalent directions unlike. Each line is only one of those, and its indices don't say which. Here the interpolation may well make the lowest modes too soft.", "The remaining notes are on the crystal's structure and ground state.", "An atom of Cr has a shortest bond of 1.94 Å, against 1.78 in the starting structure. So it may have ended in a higher spin state than the real crystal's, and then the structure, moments and gap aren't the real one's.", "In its magnetic order, a distortion strains the crystal by up to 0.3% and shifts atoms by up to 0.01 Å, which is averaged out in the structure that is given.", "The crystal comes out as a metal with its U, which suits insulators: a U favours moments, and an order of charges or orbitals that would open a gap can be missed."]}, "run_times": {"this_property": ["r²SCAN+U single point, 163 runs (spin-polarised): from 36 s (24 atoms, 256 k-points) to 5.2 min (48 atoms, 128 k-points) on 16 vCPUs, summing to 4.3 h.", "phonopy, phonon spectrum and thermal properties from given force constants (12 atoms): 3 s on 4 vCPUs (AMD EPYC).", "phonopy, phonon density of states from given force constants (12 atoms): 2 s on 4 vCPUs (AMD EPYC).", "phonopy, phonon dispersion from given force constants (12 atoms): 2 s on 4 vCPUs (AMD EPYC).", "Together these used 69 vCPU-hours."]}}